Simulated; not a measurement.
{"material": "Nb₃In on O-terminated diamond(110)", "family": "contacts to diamond", "design": {"semiconductor": "diamond", "face": "(110)", "contact": "Nb3In", "termination": "O"}, "name": "Nb₃In on O-terminated diamond(110)", "semiconductor": "diamond", "semiconductor_face": "(110)", "contact": "Nb3In", "contact_structure": "relaxed from COD 1538629", "contact_space_group": "Pm-3n", "spin": "none, so any magnetic order is left out", "terminating_element": "O", "segregated_element": null, "method": "Periodic cells of alternating semiconductor and contact, each with two interfaces and its own orientation of the contact, which takes the strain. The learned potential PET-MAD chose each cell's endings and arrangement. Our DFT code then relaxed all but the semiconductor's middle in r²SCAN (PAW, 480 eV). A barrier joins r²SCAN's Fermi level to the bulk's HSE06 band edges through the electrostatic potential in that middle, with spin–orbit coupling in the valence edge. It and the interface energy are means of the cell's two interfaces. The interface energy is against the bulk semiconductor and the strained contact, whose strain energy is the learned potential's, at the chemical potentials given, which are in the middle of any range that is left free, and against the pure element for any added atoms. That with no reservoir has each cell at the potentials that favour it least, of those that the two crystals allow. A relaxation has settled once its forces are under 0.12 eV/Å and the next step promises under 0.03 eV, or once they are under 0.35 eV/Å and two steps have gained under 0.03 eV.", "check_against_measurements": {"summary": "This method failed its comparison with measurements on such contacts. Against published hole barriers of 38 contacts on bare or terminated diamond, it was 0.62 eV off (root mean square), and 0.31 eV too high on average. The difference between two contacts or terminations was 0.66 eV off, which ties with the 0.67 eV of predicting none. Compounds and interface energies are unchecked. That comparison came before terminated faces were made to keep their order, and a rerun of most of those cases was no better. The calculated gap is 5.30 eV, against a measured 5.47 (as quoted by Baumann and Nemanich, Journal of Applied Physics 83, 2072, 1998). So these values are this method's, and aren't known to be a real contact's.", "properties": {}}, "notes": ["with one cell, the barrier is that of the arrangement found, and another search could give a different one", "the interface energy includes the added atoms' binding, against their own gas or crystal, so it can be negative", "every interface is clean and at 0 K; the search lets the outer 3 to 4 Å of each crystal mix, which for a reactive metal can take up most or all of the contact, as that may be only 11 Å thick", "the search is short and can miss the lowest arrangement, and the barriers have no image lowering or band bending", "the k-mesh is shifted to leave out the zone's centre, so states at a band's very edge aren't sampled; a negative barrier means that the Fermi level lies in the band, and its size is rough", "VASP supplied the band edges' small steps from the k-mesh to the true extrema, and the spin–orbit shift", "each face has one terminating atom for each of its outer atoms, and the search favoured arrangements that keep that layer on it under the contact"], "electron_barrier_eV": 3.61, "hole_barrier_eV": 1.68, "hse06_band_gap_eV": 5.3, "interface_energy_J_per_m2": -3.12, "interface_energy_with_no_reservoir_J_per_m2": -3.11, "values_are": "means over the cells", "cells_without_a_result": 0, "barrier_standard_error_eV": 0.52, "barrier_standard_error_is": "from the 0.52 eV by which such a contact's cells usually scatter", "chemical_potentials_against_the_elements_eV": {"C": 0.0, "Nb": -0.03, "In": -0.1}, "cells": [{"contact_face": "(110)", "contact_strains_percent": [-5.1, -5.1], "area_angstrom2": 35.9, "formula": "C128In6Nb20O16", "electron_barrier_eV": 3.61, "hole_barrier_eV": 1.68, "interface_energy_J_per_m2": -3.12, "k_mesh": [6, 4, 1], "largest_force_eV_per_angstrom": 0.33, "relaxation_settled": true, "thickest_mixed_layer_angstrom": 0.0, "contact_atoms": 26, "contact_atoms_over_3.6_angstrom_from_the_semiconductors": 18, "structure_from_the_learned_potential": {"lattice_angstrom": [[5.035, 0.0, 0.0], [0.0, 7.121, 0.0], [-0.014, 0.507, 35.704]], "species": ["Nb", "Nb", "In", "In", "Nb", "Nb", "Nb", "Nb", "O", "O", "O", "O", "O", "O", "O", "O", "C", "C", "C", "C", "C", "C", "C", "C", "C", "C", "C", "C", "C", "C", "C", "C", "C", "C", "C", "C", "C", "C", "C", "C", "C", "C", "C", "C", "C", "C", "C", "C", "C", "C", "C", "C", "C", "C", "C", "C", "C", "C", "C", "C", "C", "C", "C", "C", "C", "C", "C", "C", "C", "C", "C", "C", "C", "C", "C", "C", "C", "C", "C", "C", "C", "C", "C", "C", "C", "C", "C", "C", "C", "C", "C", "C", "C", "C", "C", "C", "C", "C", "C", "C", "C", "C", "C", "C", "C", "C", "C", "C", "C", "C", "C", "C", "C", "C", "C", "C", "C", "C", "C", "C", "C", "C", "C", "C", "C", "C", "C", "C", "C", "C", "C", "C", "C", "C", "C", "C", "C", "C", "C", "C", "C", "C", "C", "C", "O", "O", "O", "O", "O", "O", "O", "O", "Nb", "Nb", "Nb", "Nb", "In", "In", "Nb", "Nb", "Nb", "Nb", "Nb", "Nb", "In", "In", "Nb", "Nb", "Nb", "Nb"], "cartesian_positions_angstrom": [[3.784, 3.733, -14.89], [1.261, 5.58, -14.889], [1.263, 2.681, -13.883], [3.78, 6.608, -13.859], [3.777, 1.999, -12.293], [1.267, 0.178, -12.183], [2.525, 4.644, -11.949], [5.041, 4.646, -11.948], [5.024, 2.878, -10.979], [2.521, 2.876, -10.977], [2.522, 6.374, -10.874], [0.022, 6.373, -10.87], [3.772, 1.023, -10.563], [1.269, 1.074, -10.543], [3.783, 4.542, -10.357], [1.27, 4.518, -10.345], [-0.008, 2.627, -9.504], [2.511, 2.628, -9.499], [2.514, 6.182, -9.438], [3.766, 1.772, -9.431], [5.054, 6.177, -9.432], [1.255, 1.788, -9.422], [3.782, 5.363, -9.298], [1.269, 5.345, -9.296], [2.514, 0.03, -8.226], [0.003, 0.03, -8.225], [5.037, 3.577, -8.214], [2.52, 3.576, -8.207], [3.776, 0.89, -8.184], [1.261, 0.903, -8.182], [3.771, 4.449, -8.121], [1.259, 4.444, -8.119], [0.0, 2.661, -6.943], [2.519, 2.66, -6.941], [1.26, 1.782, -6.928], [-0.004, 6.231, -6.939], [2.515, 6.228, -6.938], [3.774, 1.78, -6.927], [3.775, 5.343, -6.895], [1.254, 5.342, -6.901], [2.518, 0.011, -5.673], [-0.004, 0.013, -5.674], [-0.005, 3.565, -5.666], [1.258, 0.892, -5.668], [3.777, 0.892, -5.668], [2.518, 3.562, -5.666], [3.776, 4.451, -5.653], [1.254, 4.451, -5.647], [2.522, 6.229, -4.402], [3.777, 1.778, -4.406], [2.52, 2.674, -4.404], [5.032, 6.228, -4.406], [0.001, 2.67, -4.407], [1.26, 1.778, -4.401], [3.776, 5.339, -4.392], [1.263, 5.339, -4.4], [0.0, 0.0, -3.147], [3.777, 4.451, -3.147], [0.0, 3.561, -3.147], [3.777, 0.89, -3.147], [2.518, 0.0, -3.147], [1.259, 4.451, -3.147], [2.518, 3.561, -3.147], [1.259, 0.89, -3.147], [1.259, 1.78, -1.888], [0.0, 6.231, -1.888], [1.259, 5.341, -1.888], [0.0, 2.67, -1.888], [3.777, 1.78, -1.888], [2.518, 6.231, -1.888], [3.777, 5.341, -1.888], [2.518, 2.67, -1.888], [2.518, 3.561, -0.629], [1.259, 0.89, -0.629], [2.518, 0.0, -0.629], [1.259, 4.451, -0.629], [0.0, 3.561, -0.629], [3.777, 0.89, -0.629], [0.0, 0.0, -0.629], [3.777, 4.451, -0.629], [3.777, 5.341, 0.629], [2.518, 2.67, 0.629], [3.777, 1.78, 0.629], [2.518, 6.231, 0.629], [1.259, 5.341, 0.629], [0.0, 2.67, 0.629], [1.259, 1.78, 0.629], [0.0, 6.231, 0.629], [0.0, 0.0, 1.888], [3.777, 4.451, 1.888], [0.0, 3.561, 1.888], [3.777, 0.89, 1.888], [2.518, 0.0, 1.888], [1.259, 4.451, 1.888], [2.518, 3.561, 1.888], [1.259, 0.89, 1.888], [1.259, 1.78, 3.147], [0.0, 6.231, 3.147], [1.259, 5.341, 3.147], [0.0, 2.67, 3.147], [3.777, 1.78, 3.147], [2.518, 6.231, 3.147], [3.777, 5.341, 3.147], [2.518, 2.67, 3.147], [3.775, 0.888, 4.394], [1.259, 0.889, 4.395], [1.258, 4.448, 4.403], [5.035, -0.003, 4.403], [2.518, -0.002, 4.404], [3.775, 4.448, 4.406], [5.034, 3.564, 4.405], [2.517, 3.562, 4.406], [3.773, 1.778, 5.65], [1.256, 1.777, 5.651], [1.258, 5.337, 5.668], [5.034, 6.224, 5.671], [3.775, 5.342, 5.669], [2.516, 2.666, 5.667], [5.032, 2.666, 5.667], [2.516, 6.222, 5.672], [1.254, 0.89, 6.893], [3.773, 0.891, 6.9], [5.032, -0.001, 6.929], [1.257, 4.446, 6.93], [2.514, 0.001, 6.932], [3.776, 4.451, 6.934], [2.519, 3.569, 6.94], [5.033, 3.57, 6.943], [1.256, 1.792, 8.117], [3.774, 1.791, 8.123], [1.257, 5.334, 8.182], [3.776, 5.346, 8.192], [5.029, 2.663, 8.208], [2.521, 2.662, 8.209], [0.001, 6.203, 8.217], [2.513, 6.202, 8.221], [1.259, 0.894, 9.292], [3.776, 0.875, 9.293], [1.255, 4.452, 9.422], [0.008, 0.059, 9.425], [2.509, 0.057, 9.431], [3.774, 4.471, 9.433], [5.025, 3.618, 9.499], [2.522, 3.617, 9.501], [1.258, 1.723, 10.345], [3.779, 1.684, 10.356], [1.258, 5.181, 10.536], [3.78, 5.209, 10.568], [0.008, 6.989, 10.866], [2.52, 6.985, 10.873], [5.02, 3.364, 10.984], [2.522, 3.367, 10.987], [2.516, 1.591, 11.94], [5.034, 1.592, 11.942], [1.257, 6.049, 12.2], [3.771, 4.256, 12.323], [3.773, 6.777, 13.846], [1.252, 3.526, 13.866], [1.255, 0.648, 14.876], [3.768, 2.507, 14.881], [2.516, 5.144, 15.902], [5.028, 5.148, 15.904], [3.773, 0.67, 16.726], [1.254, 2.504, 16.735], [1.255, 6.913, 17.831], [3.772, 3.381, 17.833], [3.772, 6.07, 18.977], [1.255, 4.227, 18.967], [2.512, 1.587, 19.733], [5.027, 1.586, 19.736]]}, "structure_relaxed_in_r2scan": {"lattice_angstrom": [[5.035, 0.0, 0.0], [0.0, 7.121, 0.0], [-0.002, 0.613, 35.477]], "species": ["Nb", "Nb", "In", "In", "Nb", "Nb", "Nb", "Nb", "O", "O", "O", "O", "O", "O", "O", "O", "C", "C", "C", "C", "C", "C", "C", "C", "C", "C", "C", "C", "C", "C", "C", "C", "C", "C", "C", "C", "C", "C", "C", "C", "C", "C", "C", "C", "C", "C", "C", "C", "C", "C", "C", "C", "C", "C", "C", "C", "C", "C", "C", "C", "C", "C", "C", "C", "C", "C", "C", "C", "C", "C", "C", "C", "C", "C", "C", "C", "C", "C", "C", "C", "C", "C", "C", "C", "C", "C", "C", "C", "C", "C", "C", "C", "C", "C", "C", "C", "C", "C", "C", "C", "C", "C", "C", "C", "C", "C", "C", "C", "C", "C", "C", "C", "C", "C", "C", "C", "C", "C", "C", "C", "C", "C", "C", "C", "C", "C", "C", "C", "C", "C", "C", "C", "C", "C", "C", "C", "C", "C", "C", "C", "C", "C", "C", "C", "O", "O", "O", "O", "O", "O", "O", "O", "Nb", "Nb", "Nb", "Nb", "In", "In", "Nb", "Nb", "Nb", "Nb", "Nb", "Nb", "In", "In", "Nb", "Nb", "Nb", "Nb"], "cartesian_positions_angstrom": [[3.784, 3.664, -14.807], [1.253, 5.532, -14.815], [1.266, 2.703, -13.799], [3.77, 6.48, -13.775], [3.778, 1.901, -12.259], [1.257, 0.131, -12.254], [2.519, 4.584, -11.934], [5.034, 4.584, -11.934], [5.034, 2.808, -10.975], [2.519, 2.808, -10.975], [2.531, 6.338, -10.945], [-0.014, 6.338, -10.946], [3.778, 0.958, -10.488], [1.261, 0.947, -10.45], [3.776, 4.498, -10.343], [1.258, 4.484, -10.338], [-0.001, 2.597, -9.491], [2.523, 2.598, -9.49], [2.513, 6.182, -9.451], [3.778, 1.747, -9.408], [5.04, 6.181, -9.451], [1.262, 1.751, -9.412], [3.776, 5.358, -9.319], [1.259, 5.35, -9.318], [2.515, 0.029, -8.223], [0.004, 0.027, -8.22], [5.038, 3.573, -8.225], [2.519, 3.578, -8.226], [3.778, 0.89, -8.165], [1.259, 0.898, -8.156], [3.78, 4.451, -8.127], [1.259, 4.45, -8.127], [-0.005, 2.668, -6.944], [2.521, 2.666, -6.95], [1.258, 1.786, -6.916], [0.001, 6.226, -6.938], [2.519, 6.228, -6.94], [3.777, 1.777, -6.92], [3.776, 5.337, -6.895], [1.261, 5.339, -6.896], [2.516, -0.004, -5.672], [0.0, -0.002, -5.672], [-0.002, 3.558, -5.667], [1.259, 0.889, -5.665], [3.775, 0.885, -5.667], [2.516, 3.555, -5.671], [3.774, 4.447, -5.652], [1.258, 4.448, -5.655], [2.515, 6.226, -4.406], [3.776, 1.773, -4.41], [2.519, 2.665, -4.408], [5.035, 6.228, -4.407], [-0.002, 2.664, -4.407], [1.259, 1.777, -4.408], [3.776, 5.338, -4.402], [1.257, 5.335, -4.403], [0.0, 0.0, -3.147], [3.777, 4.451, -3.147], [0.0, 3.561, -3.147], [3.777, 0.89, -3.147], [2.518, 0.0, -3.147], [1.259, 4.451, -3.147], [2.518, 3.561, -3.147], [1.259, 0.89, -3.147], [1.259, 1.78, -1.888], [0.0, 6.231, -1.888], [1.259, 5.341, -1.888], [0.0, 2.67, -1.888], [3.777, 1.78, -1.888], [2.518, 6.231, -1.888], [3.777, 5.341, -1.888], [2.518, 2.67, -1.888], [2.518, 3.561, -0.629], [1.259, 0.89, -0.629], [2.518, 0.0, -0.629], [1.259, 4.451, -0.629], [0.0, 3.561, -0.629], [3.777, 0.89, -0.629], [0.0, 0.0, -0.629], [3.777, 4.451, -0.629], [3.777, 5.341, 0.629], [2.518, 2.67, 0.629], [3.777, 1.78, 0.629], [2.518, 6.231, 0.629], [1.259, 5.341, 0.629], [0.0, 2.67, 0.629], [1.259, 1.78, 0.629], [0.0, 6.231, 0.629], [0.0, 0.0, 1.888], [3.777, 4.451, 1.888], [0.0, 3.561, 1.888], [3.777, 0.89, 1.888], [2.518, 0.0, 1.888], [1.259, 4.451, 1.888], [2.518, 3.561, 1.888], [1.259, 0.89, 1.888], [1.259, 1.78, 3.147], [0.0, 6.231, 3.147], [1.259, 5.341, 3.147], [0.0, 2.67, 3.147], [3.777, 1.78, 3.147], [2.518, 6.231, 3.147], [3.777, 5.341, 3.147], [2.518, 2.67, 3.147], [3.775, 0.887, 4.398], [1.257, 0.891, 4.4], [1.257, 4.449, 4.402], [5.035, -0.002, 4.409], [2.514, -0.002, 4.409], [3.775, 4.449, 4.404], [5.034, 3.559, 4.412], [2.516, 3.558, 4.413], [3.775, 1.775, 5.65], [1.256, 1.776, 5.653], [1.256, 5.332, 5.662], [5.032, 6.223, 5.671], [3.774, 5.331, 5.666], [2.516, 2.666, 5.675], [5.033, 2.667, 5.674], [2.516, 6.222, 5.67], [1.26, 0.894, 6.9], [3.776, 0.892, 6.898], [5.036, 0.003, 6.932], [1.258, 4.452, 6.923], [2.517, 0.001, 6.931], [3.776, 4.454, 6.931], [2.518, 3.567, 6.945], [5.033, 3.566, 6.945], [1.259, 1.787, 8.128], [3.778, 1.783, 8.127], [1.259, 5.342, 8.16], [3.777, 5.346, 8.173], [5.036, 2.661, 8.226], [2.519, 2.66, 8.224], [0.002, 6.211, 8.22], [2.517, 6.21, 8.221], [1.259, 0.888, 9.319], [3.777, 0.877, 9.319], [1.26, 4.484, 9.412], [0.006, 0.054, 9.452], [2.512, 0.055, 9.452], [3.777, 4.48, 9.41], [5.036, 3.634, 9.493], [2.518, 3.634, 9.492], [1.259, 1.753, 10.34], [3.776, 1.735, 10.345], [1.259, 5.289, 10.449], [3.776, 5.271, 10.488], [-0.013, 7.02, 10.946], [2.531, 7.021, 10.945], [5.033, 3.428, 10.978], [2.52, 3.428, 10.977], [2.519, 1.651, 11.937], [5.034, 1.651, 11.937], [1.26, 6.105, 12.252], [3.775, 4.332, 12.263], [3.781, 6.87, 13.778], [1.254, 3.536, 13.802], [1.263, 0.701, 14.815], [3.772, 2.569, 14.805], [2.515, 5.211, 15.775], [5.036, 5.21, 15.798], [3.776, 0.712, 16.638], [1.257, 2.566, 16.63], [1.256, 6.986, 17.741], [3.778, 3.419, 17.741], [3.772, 6.13, 18.839], [1.262, 4.28, 18.846], [2.514, 1.635, 19.685], [5.037, 1.634, 19.724]]}}], "run_times": ["structure search with the learned potential PET-MAD, 3 runs (170 to 270 atoms): 1,672 to 2,083 s each on 16 vCPUs (AMD EPYC).", "r²SCAN relaxation in our DFT code (170 atoms): 382 s on 16 vCPUs (AMD EPYC).", "r²SCAN single point in our DFT code (170 atoms): 342 s on 16 vCPUs (AMD EPYC)."]}